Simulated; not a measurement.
{"series": "The residual resistivity of TaC (rock salt) with H on sites of C", "what_changes": "their number", "about": "These values are gathered from the members' own records, and the series may have further members that aren't given here. A pair of members is compared in the methods that have both. The methods disagree on it if two put it in opposite orders, each by more than any stated margin, and it's otherwise too close to tell if one is within that margin. Signs are counted likewise. A percentage is null where the mean size is within the margin. Agreement between methods doesn't show that they're right.", "quantities": [{"quantity": "the residual resistivity, in µΩ·cm", "methods_and_checks": ["The Kubo–Greenwood formula on plane-wave DFT in VASP, with our own extrapolation from an added scattering rate η to none, in three random supercells of about 200 sites, with their atoms at rest after relaxations by a learned potential and then PBEsol. The cells' scatter leaves a value unsure by several per cent or more, in all the methods alike, so close members' order is unsure. We didn't calculate whether a crystal would hold so much disorder. We compared about 680 of our results with about 3 defects for each 100 sites, in PBEsol, with the dilute limit by another method and program, which they needn't match exactly. In hosts with ample carriers, about 530 defects with no spin gave a median of 0.99 times that limit, with four fifths between 0.78 and 1.22 times, and all between 0.3 and 2.5. Another 70 weak scatterers, whose limit is under 5 µΩ·cm, gave 0.8 to 2.3 times, and 34 that were run with spin 0.2 to 1.9. In semimetals and other hosts with few carriers, 46 gave 0.1 to 3.3 times. That leaves out the cases that we call unresolved and ten whose guests lay in another place, and no larger amount was compared. The functionals share these errors, so their spread is no bound on them. This method narrowly passed its lab check on crystals. r²SCAN (or PBEsol, for three with moments) was off by a factor of 1.32 on average, where our limit for passing is 1.35, against the measured residual resistivities of 21 crystals with 2 to 26% of vacancies or solutes. It gave 0.6 to 1.3 times the measured value, but 3.5 times for one nitride whose perfect crystal is unstable. It put in the right order all ten pairs that differ only in amount, and whose measured values differ by over 20%. None had interstitials or exchanged atoms, and none was of NiAl, TiN, Ru, Mo, Rh or Ir."], "members": [{"member": "2.9 for each 100 of all its sites, which is 6% of its C sites", "r²SCAN": 32.9, "PBEsol": 32.8, "LDA": 32.7}, {"member": "5.8 for each 100 of all its sites, which is 12% of its C sites", "r²SCAN": 68.2, "PBEsol": 67.8, "LDA": 67.6}, {"member": "12.0 for each 100 of all its sites, which is 24% of its C sites", "r²SCAN": 135.0, "PBEsol": 137.0, "LDA": 137.0}], "agreement": {"margin": 2.0, "all methods": {"on_each_member's_sign": {"agree": 3, "disagree": 0}, "on_each_pair's_order": {"agree": 3, "disagree": 0}}, "PBEsol against r²SCAN": {"on_each_member's_sign": {"agree": 3, "disagree": 0}, "on_each_pair's_order": {"agree": 3, "disagree": 0}, "mean_difference": 0.5, "mean_absolute_difference_as_percent_of_the_mean_size": 1.1, "mean_absolute_difference_in_changes_between_members_as_percent_of_their_mean_size": 2.4}, "LDA against r²SCAN": {"on_each_member's_sign": {"agree": 3, "disagree": 0}, "on_each_pair's_order": {"agree": 3, "disagree": 0}, "mean_difference": 0.4, "mean_absolute_difference_as_percent_of_the_mean_size": 1.2, "mean_absolute_difference_in_changes_between_members_as_percent_of_their_mean_size": 2.5}}}]}